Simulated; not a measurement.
{"formula": "Dy2NpN4", "space_group": "Pbam", "property": "effective masses", "method": {"name": "r²SCAN without spin–orbit coupling or phonons, as the bare bands' conductivity masses, averaged over each edge's carriers at 300 K", "program": "Our DFT code and BoltzTraP2 26.3.1"}, "notes": ["A carrier's mass is the harmonic mean over directions.", "The distance to the next band is the least at one k-point, among the states within 0.1 eV of the edge.", "Real 4f levels, which are left out, can lie within the gap, and then take the place of a band edge.", "The moments are held in their order, which a real crystal may have lost at 300 K. Another order, even of nearly the same energy, can halve or double a heavy mass.", "Values are capped at 50 mₑ. A heavier mass is only rough, and the interpolation's noise can make it far too light.", "In reality an actinide's 5f bands are much changed by spin–orbit coupling and by correlation, which are left out, so the figures for any edge that is made of them are only a rough guide.", "The remaining notes are on the crystal's structure and ground state.", "Dy is calculated as trivalent, with its 4f electrons held in the core, so their moment and levels are left out. Its PAW file is pslibrary's, regenerated with an added f projector that was set by agreement with VASP.", "A partly filled 5f shell has several states in r²SCAN, and a calculation can end in one that is up to 0.1 eV per atom above the lowest, with another gap and another ranking of the magnetic orders.", "The ground state's moments on neptunium are the spins alone, without the orbital moments that spin–orbit coupling brings. The real moments on neptunium, and their order, may be quite different, or they may vanish.", "r²SCAN puts the filled 5f levels of neptunium too high and the empty ones too low, so the real gap may be much wider than r²SCAN's.", "With spin–orbit coupling a gap in r²SCAN is usually too narrow, so it needn't be nearer the real one than the gap without.", "The ground state's values with spin–orbit coupling are our DFT code's without it, plus the changes that VASP finds in r²SCAN, since our DFT code can't add it with our PAW files that hold 4f electrons in the core.", "r²SCAN can choose the wrong magnetic order, or give one to a crystal that really has none."], "caution": "Some of these results are doubtful; see the notes after them.", "values": {"electron_mass_mₑ": 1.3, "electron_masses_by_direction_mₑ": {"along c": 0.87, "along a": 0.9, "along b": 8.7}, "electron_density_of_states_mass_mₑ": 2.8, "effective_density_of_conduction_states_at_300_K_per_cm3": 1.2e+20, "distance_to_the_next_conduction_band_of_its_spin_eV": 0.0, "hole_mass_mₑ": 6.8, "hole_masses_by_direction_mₑ": {"along a": 4.5, "along b": 4.5, "along c": "over 50"}, "hole_density_of_states_mass_mₑ": 7.8, "effective_density_of_valence_states_at_300_K_per_cm3": 5.5e+20, "distance_to_the_next_valence_band_of_its_spin_eV": 0.0}, "structure": {"cell": {"a": 5.792, "b": 9.574, "c": 3.517}, "sites": [["Dy", "4g", 0.0692, 0.3218, 0], ["Np", "2b", 0, 0, 0.5], ["N", "4g", 0.2313, 0.0472, 0], ["N", "4h", 0.1394, 0.8065, 0.5]], "relaxed_in": "r²SCAN", "starting_structure": "a calculated one from the Alexandria database"}, "ground_state": {"method": "r²SCAN", "program": "our DFT code", "energy_above_hull_meV_per_atom": 0, "magnetic_order_without_4f_moments": "antiferromagnetic"}, "notes_on_the_results": {"notes": ["Two bands of one spin meet at the conduction bottom, to within 5 meV.", "Holes: 4.54 mₑ along a, 4.55 along b and 290 along c, with a harmonic mean of 6.76. Their density-of-states mass, with all bands and valleys, is 7.80 mₑ. At the edge's own wavevector, the next band of its spin lies 0.15 eV lower. Among the states within 0.1 eV of the edge, that vertical distance falls to zero.", "The gap of these bands, 1.02 eV, is well under HSE06's, 2.19, so their edges may be other states than the real ones, or have other shapes.", "The magnetic cell is twice as large as the crystal's primitive cell. That folds the bands, so the next band can be the same one, brought from another wavevector.", "The remaining notes are on the crystal's structure and ground state.", "The ground state's band edges weren't searched for again with spin–orbit coupling, so its gap with that may be too wide."], "on_the_method": {"known_error": "We have no test on magnets or on bands as narrow as its holes', whose masses depend strongly on the functional, and whose real carriers often hop as small polarons."}}, "run_times": {"this_property": ["Our DFT code, r²SCAN single point with band energies, 7 runs (28 atoms, 96 k-points, spin-polarised): from 28 s (bands at 1 k-point) to 3.9 min (bands at 222 k-points) on 16 vCPUs (Intel Xeon), summing to 15 min.", "BoltzTraP2, band interpolation and Boltzmann transport (28 atoms, 20 bands, 482 irreducible k-points): 13 s on 4 vCPUs (Intel Xeon).", "Together these used 4.0 vCPU-hours."]}}